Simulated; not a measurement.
{"formula": "TiPd8Sn2", "space_group": "C2/m", "property": "optical response and colour of a metal", "method": {"name": "r²SCAN", "program": "dft", "known_error": "In our tests on 21 metals, its reflectance near 633 nm missed the measured one by 4 percentage points in the median, but by 19 to 28 in copper, TiN and AuAl₂, and in an earlier test by 38 in VN."}, "notes": ["The spectrum is that of independent particles, without local fields or spin–orbit coupling. The free electrons' damping isn't calculated, but taken as 0.1 eV. The transitions between bands are smeared by 0.1 eV, and their lifetimes, which would smooth peaks and dips, are left out.", "A reflectance is a flat surface's at normal incidence, and the colour is that of its mirror reflection in daylight. They and ε are means over polarisations. The film is free-standing and has that mean ε, and the sunlight is AM1.5G. The sphere is far smaller than the wavelength, and a value for a range is a mean over photon energy.", "The lowest plasmon is taken as the first energy at which ε₁ rises through zero with an ε₂ under 2, or under 5 if that zero is sharp."], "structure": {"cell": {"a": 14.23, "b": 4.098, "c": 6.433, "beta": 110.59}, "sites": [["Ti", "2a", 0, 0, 0], ["Pd", "4i", 0.0952, 0, 0.443], ["Pd", "4i", 0.1719, 0, 0.9196], ["Pd", "4i", 0.3532, 0, 0.7996], ["Pd", "4i", 0.4657, 0, 0.2585], ["Sn", "4i", 0.2924, 0, 0.3382]], "relaxed_in": "r²SCAN", "starting_structure": "a calculated one from the Alexandria database"}, "values": {"unscreened_plasma_energy_of_free_electrons_eV": 3.17, "least_unscreened_plasma_energy_over_polarisations_eV": 2.75, "polarisation_of_plasmon_and_onset": "in the direction in which the crystal conducts best", "lowest_plasmon_eV": null, "interband_onset_eV": null, "reflectance_percent": {"450 nm": 59, "550 nm": 65, "633 nm": 66, "650 nm": 65}, "permittivity_at_633_nm": {"ε1": -7.4, "ε2": 33}, "interband_ε2": {"0.5 eV": 99, "0.75 eV": 61, "1 eV": 33, "1.25 eV": 28, "1.5 eV": 34, "2 eV": 31, "3 eV": 13, "5 eV": 6.3}, "plasmonic_quality_−ε1/ε2_at_633_nm": 0.23, "colour_CIELAB": {"L*": 84, "a*": -1, "b*": 5, "C*": 5}, "sunlight_absorbed_by_an_opaque_piece_percent": 37, "daylight_through_a_10_nm_film_percent": 17, "width_of_hyperbolic_range_eV": 0.0, "absorption_of_a_small_sphere_in_water_um2_per_um3": {"400 to 700 nm": 14, "700 to 1350 nm": 4.1}, "mean_interband_ε2_from_800_to_2500_nm": 46}, "ground_state": {"method": "r²SCAN", "program": "dft", "energy_above_hull_meV_per_atom": 70, "magnetic_order": "none"}, "notes_on_the_results": {"notes": ["The free electrons' plasma energy is 3.17 eV (3.6 along b, 3.1 nearly perpendicular to the ab plane and 2.8 at 10° from a). The plasmon is given for light polarised in the direction in which the crystal conducts best. That polarisation's ε₁ first rises through zero at 1.18 eV, but with an ε₂ of 25 that is too damped to count as a plasmon. That polarisation has no plasmon up to 24 eV.", "Up to 8 eV, the mean ε₂ of the transitions between bands has a local peak of 36 at 1.7 eV. For light polarised in the direction in which the crystal conducts best, the ε₂ of the transitions between bands is already over 1 at 0.3 eV, the lowest energy that is looked at, so no onset is given.", "At 633 nm, by axis, ε is −15 + 30i at 53° from a, −7.7 + 32i along b and 0.66 + 36i at 32° from c. Depending on the polarisation, the reflectance runs from 63 to 70%, a contrast of 8 points by the unrounded values.", "The absorption of a small sphere of it in water has no strong, clear peak between 0.5 and 5 eV, but rises to 76 μm² per μm³ by 5 eV. The sphere's plasmon needs ε₁ near −3.5 and a small ε₂.", "From 1.57 eV to 1.97 eV, ε₁ is negative for one polarisation and positive for another, and that is the widest of several such stretches. But to count as hyperbolic it has to be larger in size than ε₂ in both, and no such range is 0.05 eV wide. Within that stretch it comes nearest at 1.76 eV, where ε is −9.9 + 40i at 51° from a and 7.9 + 33i at 31° from c."]}, "run_times": {"this_property": ["r²SCAN single point with independent-particle optics (11 atoms, 384 k-points, 192 bands, k·p interpolation between the k-points): 1.7 min on 16 vCPUs (Intel Xeon)."]}}